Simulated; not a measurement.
{"formula": "CaPdAuGe", "space_group": "P4/nmm", "property": "plasma frequency and Fermi velocity", "method": {"name": "r²SCAN", "program": "The DFT code and BoltzTraP2 26.3.1", "known_error": "In our tests on 28 metals, its plasma frequencies missed the measured ones by 13% in the median and were mostly too high, most of all in the magnets Fe and FeSn, at 1.7 and 2.6 times the measured."}, "notes": ["BoltzTraP2 interpolated the bands from 315 irreducible k-points. The sums over the Fermi surface are at 300 K, without spin–orbit coupling. The plasma frequency is Drude's, unscreened. All electrons are taken to have one mean free path λ, which isn't calculated. Correlations that make electrons heavier are left out."], "values": {"plasma_frequency_eV": 4.58, "rms_fermi_velocity_1e5_m_per_s": 6.11, "resistivity_times_mean_free_path_1e-16_ohm_m2": 15.1, "lowest_plasma_frequency_eV": 4.26, "highest_plasma_frequency_eV": 5.16, "resistivity_times_mean_free_path_along_best_axis_1e-16_ohm_m2": 13.7, "resistivity_times_mean_free_path_along_worst_axis_1e-16_ohm_m2": 16.0}, "structure": {"origin_choice": 2, "cell": {"a": 4.068, "c": 9.718}, "sites": [["Ca", "2c", 0.25, 0.25, 0.2756], ["Pd", "2a", 0.75, 0.25, 0], ["Au", "2c", 0.25, 0.25, 0.5829], ["Ge", "2c", 0.25, 0.25, 0.8501]], "relaxed_in": "r²SCAN", "starting_structure": "a calculated one from the Alexandria database"}, "ground_state": {"method": "r²SCAN", "program": "dft", "energy_above_hull_meV_per_atom": 66, "magnetic_order": "none"}, "notes_on_the_results": {"notes": ["The plasma frequency is 4.26 eV in the ab plane and 5.16 along c, with a root mean square of 4.58. On their own k-mesh, these sums have 0.43 states per eV and atom at the Fermi level.", "The resistivity times λ is 16.0 × 10⁻¹⁶ Ω m² in the ab plane and 13.7 along c, with a harmonic mean of 15.1."]}, "run_times": {"this_property": ["r²SCAN single point with band energies, 2 runs (8 atoms, 294 k-points): 23 s (bands at 56 k-points) and 24 s (bands at 135 k-points) on 4 vCPUs (AMD EPYC).", "r²SCAN single point with band energies, 3 runs (8 atoms, 294 k-points): from 9 s to 11 s (both of those: bands at 320 k-points) on 16 vCPUs (AMD EPYC), summing to 30 s.", "BoltzTraP2, band interpolation and Boltzmann transport, 3 runs (8 atoms, 5 bands): from 4 s (135 irreducible k-points) to 7 s (315 irreducible k-points) on 4 vCPUs, summing to 16 s.", "Together these used 12 vCPU-minutes."]}}